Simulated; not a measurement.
{"title": "The residual resistivity of Ti (hcp) with Al on sites of Ti, 6.2 for each 100 of all its sites", "composition, at.%": {"Ti": 93.8, "Al": 6.2}, "the perfect crystal": "Ti (hcp), P6_3/mmc (194)", "series": ["The residual resistivity of Ti (hcp) with Al on sites of Ti", "The residual resistivity of Ti (hcp) with defects, about 6 for each 100 of all the crystal's sites", "The residual resistivity of metals with Al on sites of the host, about 6 for each 100 of all the crystal's sites"], "method": "The Kubo–Greenwood formula, summed by our own script on the levels and velocities of plane-wave PAW DFT in VASP 6.6.1, in r²SCAN, PBEsol and LDA, all on structures that PBEsol relaxed at 400 eV on 2×2×2 k-points. Each method has one self-consistent run on each cell, on 8 other inequivalent k-points, at 400 eV, with a Gaussian smearing of 0.1 eV and the PBE PAW datasets Al and Ti_pv. The runs have no spin, and no moments were tried. A periodic cell conducts perfectly by itself, so each one's conductivity, as a mean over directions, was summed with an added scattering rate η of 0.1 to 0.5 eV (a Lorentzian's half width), and fitted to 1/(ρ + aη) + cη. The result is the cells' mean ρ, and the extrapolation is our own. The atoms are at rest, so it leaves out phonons, as well as grain boundaries, surfaces, spin–orbit coupling and localisation beyond the cell.", "structures found by": "Three supercells of different shapes each had 192 Ti sites. In each, 12 random Ti atoms were replaced by Al. Each cell was shaken and relaxed on the learned potential PET-MAD, and PBEsol then relaxed its atoms and its cell. The disorder is frozen in, and wasn't annealed. We didn't calculate whether the crystal would hold so much, or would hold it in this form, so a real film may instead have other defects, clusters or a second phase.", "our tests": "We compared about 680 of our results with about 3 defects for each 100 sites, in PBEsol, with the dilute limit by another method and program, which they needn't match exactly. In hosts with ample carriers, about 530 defects with no spin gave a median of 0.99 times that limit, with four fifths between 0.78 and 1.22 times, and all between 0.3 and 2.5. Another 70 weak scatterers, whose limit is under 5 µΩ·cm, gave 0.8 to 2.3 times, and 34 that were run with spin 0.2 to 1.9. In semimetals and other hosts with few carriers, 46 gave 0.1 to 3.3 times. That leaves out the cases that we call unresolved and ten whose guests lay in another place, and no larger amount was compared. The functionals share these errors, so their spread is no bound on them.", "lab check": "This method narrowly passed its lab check on crystals. r²SCAN (or PBEsol, for three with moments) was off by a factor of 1.32 on average, where our limit for passing is 1.35, against the measured residual resistivities of 21 crystals with 2 to 26% of vacancies or solutes. It gave 0.6 to 1.3 times the measured value, but 3.5 times for one nitride whose perfect crystal is unstable. It put in the right order all ten pairs that differ only in amount, and whose measured values differ by over 20%. None had interstitials or exchanged atoms, and none was of NiAl, TiN, Ru, Mo, Rh or Ir.", "results": {"r²SCAN": {"the residual resistivity, in µΩ·cm": 86.5, "the same from each cell alone, µΩ·cm": [94.0, 81.2, 84.2], "the same from η of 0.2 to 0.6 eV, µΩ·cm": 97.5, "the same for the perfect crystal, which should give zero, µΩ·cm": 4.4, "states at the Fermi level, per eV and atom": 0.82, "the perfect crystal's states there": 0.77}, "PBEsol": {"the residual resistivity, in µΩ·cm": 91.4, "the same from each cell alone, µΩ·cm": [96.9, 87.0, 90.2], "the same from η of 0.2 to 0.6 eV, µΩ·cm": 102, "the same for the perfect crystal, which should give zero, µΩ·cm": 6.5, "states at the Fermi level, per eV and atom": 0.95, "the perfect crystal's states there": 0.94}, "LDA": {"the residual resistivity, in µΩ·cm": 92.8, "the same from each cell alone, µΩ·cm": [97.0, 89.1, 92.2], "the same from η of 0.2 to 0.6 eV, µΩ·cm": 103, "the same for the perfect crystal, which should give zero, µΩ·cm": 6.9, "states at the Fermi level, per eV and atom": 0.97, "the perfect crystal's states there": 0.99}}, "the methods' range, as % of their mean": 7, "the resistivity over the number of defects for each 100 of all the sites, µΩ·cm": {"r²SCAN": 14, "PBEsol": 15, "LDA": 15}, "each element's rough share of the states at the Fermi level within the atoms' spheres, in r²SCAN, %": {"Ti": 100, "Al": 0}, "the relaxed cells, in PBEsol": {"density, g/cm³": 4.66, "the perfect crystal's density, g/cm³": 4.75, "swelling over the perfect crystal with as many sites, % by volume (unsure by 0.5 points or more)": -0.7, "the largest principal strain of any cell against the perfect crystal, at equal volumes, % (unsure by up to 2 points)": 0.4, "rms move of the atoms from their sites, Å": 0.05, "shortest and typical distance from an atom of the first element to the nearest of the second, Å": {"Al–Al": [2.78, 3.83], "Al–Ti": [2.78, 2.81], "Ti–Ti": [2.76, 2.81]}}, "the first cell": {"vectors, Å": [[11.576, 0.007, 9.179], [-5.786, -9.979, 9.169], [5.8, -10.017, -9.202]], "atoms, Å": [["Al", -0.01, -13.34, 5.73], ["Al", 5.81, -13.32, 1.1], ["Al", 5.82, -11.67, -1.16], ["Al", 4.32, -10.83, 10.31], ["Al", 5.79, -6.68, -1.16], ["Al", 10.17, -10.85, 1.12], ["Al", 10.12, -9.22, -1.15], ["Al", 2.9, -16.63, -1.18], ["Al", 7.25, -4.18, 3.43], ["Al", 1.5, -9.16, -1.16], ["Al", 11.64, -6.64, 8.03], ["Al", -1.43, -4.16, 3.44], ["Ti", 1.48, -15.79, 1.11], ["Ti", 2.89, -16.64, 3.38], ["Ti", -0.01, -13.31, 1.15], ["Ti", 1.42, -14.14, 3.45], ["Ti", 1.42, -14.14, 8.03], ["Ti", -1.46, -10.83, 5.72], ["Ti", -0.02, -11.67, 8.01], ["Ti", -2.89, -8.27, 5.75], ["Ti", -1.45, -9.12, 8.02], ["Ti", 2.91, -18.29, 1.11], ["Ti", 4.33, -19.17, 3.43], ["Ti", 4.3, -15.81, 5.68], ["Ti", 5.75, -16.7, 8.01], ["Ti", 2.87, -13.26, 1.17], ["Ti", 4.35, -14.12, 3.4], ["Ti", 2.86, -13.3, 5.71], ["Ti", 4.29, -14.21, 7.99], ["Ti", 1.42, -10.8, 1.13], ["Ti", 2.9, -11.58, 3.42], ["Ti", 1.45, -10.87, 5.73], ["Ti", 2.93, -11.65, 8.04], ["Ti", 1.46, -10.77, 10.28], ["Ti", 2.88, -11.67, 12.58], ["Ti", 0.02, -8.31, 1.11], ["Ti", 1.42, -9.16, 3.41], ["Ti", 0.01, -8.34, 5.69], ["Ti", 1.42, -9.14, 7.98], ["Ti", 0.02, -8.3, 10.34], ["Ti", 1.41, -9.13, 12.64], ["Ti", -1.49, -5.78, 5.72], ["Ti", -0.05, -6.66, 8.0], ["Ti", 4.36, -15.81, 1.09], ["Ti", 5.76, -16.67, 3.44], ["Ti", 2.9, -13.33, -3.53], ["Ti", 4.32, -14.1, -1.18], ["Ti", 7.21, -15.82, 5.71], ["Ti", 8.67, -16.64, 8.0], ["Ti", 7.23, -14.14, 3.4], ["Ti", 5.77, -13.33, 5.69], ["Ti", 7.21, -14.16, 8.01], ["Ti", 5.72, -13.32, 10.3], ["Ti", 7.23, -14.13, 12.59], ["Ti", 4.42, -10.81, -3.44], ["Ti", 4.39, -10.88, 1.14], ["Ti", 5.82, -11.67, 3.4], ["Ti", 4.36, -10.83, 5.74], ["Ti", 5.77, -11.65, 8.02], ["Ti", 5.74, -11.63, 12.59], ["Ti", 2.93, -8.39, -3.48], ["Ti", 4.36, -9.18, -1.14], ["Ti", 2.92, -8.41, 1.18], ["Ti", 4.38, -9.15, 3.43], ["Ti", 2.9, -8.36, 5.72], ["Ti", 4.35, -9.17, 8.03], ["Ti", 2.88, -8.35, 10.31], ["Ti", 4.3, -9.17, 12.59], ["Ti", 8.66, -18.31, 5.7], ["Ti", 10.14, -19.13, 7.98], ["Ti", 1.49, -5.82, 1.14], ["Ti", 2.9, -6.66, 3.44], ["Ti", 1.47, -5.85, 5.77], ["Ti", 2.89, -6.67, 8.04], ["Ti", 7.2, -15.8, 1.1], ["Ti", 8.66, -16.66, 3.4], ["Ti", 0.01, -3.31, 1.18], ["Ti", 1.44, -4.18, 3.45], ["Ti", 5.76, -13.35, -3.43], ["Ti", 7.26, -14.11, -1.18], ["Ti", 10.14, -15.8, 10.3], ["Ti", 0.01, -16.66, 3.42], ["Ti", 8.66, -13.34, 5.72], ["Ti", 10.15, -14.14, 8.02], ["Ti", 8.66, -13.32, 10.3], ["Ti", -1.45, -14.13, 3.44], ["Ti", 7.26, -10.88, 1.13], ["Ti", 8.74, -11.62, 3.43], ["Ti", 7.22, -10.85, 5.72], ["Ti", 8.69, -11.64, 8.01], ["Ti", 7.18, -10.81, 10.3], ["Ti", 8.62, -11.62, 12.59], ["Ti", 7.23, -10.78, 14.9], ["Ti", -2.92, -11.61, 8.05], ["Ti", 5.8, -8.3, -3.45], ["Ti", 7.21, -9.19, -1.18], ["Ti", 5.83, -8.3, 1.12], ["Ti", 7.22, -9.15, 3.44], ["Ti", 5.79, -8.33, 5.73], ["Ti", 7.28, -9.12, 8.0], ["Ti", 5.77, -8.36, 10.31], ["Ti", 7.25, -9.11, 12.63], ["Ti", 5.74, -8.32, 14.88], ["Ti", -4.36, -9.09, 8.02], ["Ti", 4.38, -5.84, -3.45], ["Ti", 4.34, -5.89, 1.1], ["Ti", 5.79, -6.63, 3.4], ["Ti", 4.34, -5.87, 5.75], ["Ti", 5.8, -6.66, 8.02], ["Ti", 4.33, -5.83, 10.32], ["Ti", 5.77, -6.66, 12.6], ["Ti", 10.12, -15.84, 5.72], ["Ti", 11.6, -16.65, 8.01], ["Ti", -2.87, -13.28, 5.73], ["Ti", 4.35, -4.17, -1.14], ["Ti", 2.91, -3.33, 1.14], ["Ti", 4.38, -4.21, 3.41], ["Ti", 2.94, -3.36, 5.71], ["Ti", 4.35, -4.17, 8.01], ["Ti", 8.74, -13.32, 1.13], ["Ti", 10.15, -14.18, 3.45], ["Ti", 1.45, -0.8, 1.16], ["Ti", 2.91, -1.68, 3.44], ["Ti", 7.23, -10.92, -3.48], ["Ti", 8.71, -11.65, -1.17], ["Ti", 0.0, -18.32, 1.14], ["Ti", 7.25, -9.18, -5.74], ["Ti", 11.59, -13.32, 5.73], ["Ti", 1.5, -14.12, -1.16], ["Ti", 11.62, -11.67, 3.41], ["Ti", 10.13, -10.84, 5.68], ["Ti", 11.58, -11.59, 8.02], ["Ti", 10.11, -10.82, 10.34], ["Ti", 0.0, -11.67, 3.44], ["Ti", 8.72, -8.4, -3.47], ["Ti", 8.71, -8.43, 1.14], ["Ti", 10.2, -9.18, 3.4], ["Ti", 8.7, -8.35, 5.69], ["Ti", 10.18, -9.13, 8.01], ["Ti", 8.68, -8.32, 10.34], ["Ti", -1.44, -9.13, 3.43], ["Ti", 1.43, -15.84, 5.72], ["Ti", 8.67, -6.76, -1.15], ["Ti", 7.22, -5.82, 1.12], ["Ti", 8.7, -6.66, 3.42], ["Ti", 7.28, -5.84, 5.72], ["Ti", 8.77, -6.67, 8.02], ["Ti", 7.23, -5.85, 10.29], ["Ti", 8.69, -6.59, 12.64], ["Ti", 13.0, -15.86, 5.74], ["Ti", 5.83, -3.32, 1.15], ["Ti", 5.83, -3.36, 5.73], ["Ti", 7.26, -4.16, 8.0], ["Ti", 11.58, -13.35, 1.1], ["Ti", 13.04, -14.19, 3.4], ["Ti", -1.43, -10.8, 10.33], ["Ti", 5.82, -1.68, 3.44], ["Ti", 10.16, -10.87, -3.44], ["Ti", 11.61, -11.64, -1.17], ["Ti", 13.03, -10.81, 5.73], ["Ti", 2.92, -11.64, -1.19], ["Ti", 11.6, -8.41, 1.13], ["Ti", 13.05, -9.15, 3.47], ["Ti", 11.63, -8.32, 5.76], ["Ti", 10.15, -5.88, 1.13], ["Ti", 11.6, -6.71, 3.46], ["Ti", 10.21, -5.88, 5.77], ["Ti", 10.2, -5.81, 10.31], ["Ti", 0.01, -6.62, 3.41], ["Ti", 2.9, -13.34, 10.32], ["Ti", 10.12, -4.24, 3.46], ["Ti", 8.7, -3.36, 5.72], ["Ti", 10.17, -4.14, 8.05], ["Ti", 8.71, -3.35, 10.33], ["Ti", 7.27, -0.84, 5.73], ["Ti", 8.68, -1.68, 8.02], ["Ti", 13.07, -10.85, 1.16], ["Ti", 14.54, -11.66, 3.43], ["Ti", 5.77, -18.36, 5.74], ["Ti", 13.05, -9.19, -1.17], ["Ti", 14.48, -8.33, 1.13], ["Ti", 4.37, -9.18, -5.76], ["Ti", 7.23, -15.84, 10.3], ["Ti", 14.5, -6.66, 3.43], ["Ti", 13.05, -5.79, 5.7], ["Ti", 2.9, -6.73, -1.17], ["Ti", 11.6, -3.3, 5.72], ["Ti", 1.44, -4.17, -1.15], ["Ti", 4.32, -10.82, 14.87], ["Ti", 11.58, -1.64, 8.02], ["Ti", 15.94, -10.81, 1.1], ["Ti", 5.78, -11.7, -5.74]]}, "run_times": ["relaxations with the learned potential PET-MAD, and not DFT, 4 runs (192 atoms): 20 to 35 s each on 4 vCPUs (AMD EPYC, Intel Xeon).", "PBEsol relaxation, in VASP, 8 runs (192 atoms): 833 to 3,905 s each on 32 vCPUs (AMD EPYC, Intel Xeon).", "r²SCAN single point with optical matrix elements, in VASP, 6 runs (192 atoms): 3,121 to 7,447 s each on 32 vCPUs (AMD EPYC, Intel Xeon).", "PBEsol single point with optical matrix elements, in VASP, 6 runs (192 atoms): 2,783 to 3,902 s each on 32 vCPUs (AMD EPYC).", "LDA single point with optical matrix elements, in VASP, 6 runs (192 atoms): 2,793 to 4,754 s each on 32 vCPUs (AMD EPYC, Intel Xeon)."]}